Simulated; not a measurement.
{"formula": "Ba2V5O8(PO4)4", "space_group": "Cm", "property": "effective masses", "method": {"name": "r²SCAN+U without spin–orbit coupling or phonons, as the bare bands' conductivity masses, averaged over each edge's carriers at 300 K", "program": "The DFT code and BoltzTraP2 26.3.1"}, "notes": ["A carrier's mass is the harmonic mean over directions.", "The distance to the next band is the least at one k-point, among the states within 0.1 eV of the edge.", "A density-of-states mass is that of one band with both spins which would hold as many carriers.", "The moments are held in their order, which a real crystal may have lost at 300 K. Another order, even of nearly the same energy, can halve or double a heavy mass.", "Values are capped at 50 mₑ. A heavier mass is only rough, and the interpolation's noise can make it far too light.", "These masses can depend strongly on the U, and with the same U two codes differed by a quarter in one of our tests. Real carriers in such a crystal may hop as small polarons, which are left out.", "Coordinates of k are in the reciprocal axes of the conventional cell.", "The remaining notes are on the crystal's structure and ground state.", "r²SCAN+U can choose the wrong magnetic order, or give one to a crystal that really has none.", "A U can give moments to a compound with one d electron that really has none, as it does the metal SrVO₃, and VO₂, whose ions really pair."], "caution": "Some of these results are doubtful; see the notes after them.", "values": {"electron_mass_mₑ": 3.9, "electron_masses_by_direction_mₑ": {"along c": 1.3, "normal to the bc plane": "over 50", "along b": "over 50"}, "electron_density_of_states_mass_mₑ": 5.8, "effective_density_of_conduction_states_at_300_K_per_cm3": 3.5e+20, "conduction_bottom_at": "zone-boundary point k = (0.5, 0.5, 0)", "distance_to_the_next_conduction_band_of_its_spin_eV": 0.0, "distance_to_the_conduction_bottom_of_the_other_spin_eV": 0.07, "hole_mass_mₑ": 4.3, "hole_masses_by_direction_mₑ": {"at 7° from c": 1.8, "at 7° from the normal to the bc plane": 7.4, "along b": "over 50"}, "hole_density_of_states_mass_mₑ": 4.3, "effective_density_of_valence_states_at_300_K_per_cm3": 2.2e+20, "valence_top_at": "zone-boundary point k = (0.5, 0.5, −0.5)", "distance_to_the_next_valence_band_of_its_spin_eV": 0.0, "distance_to_the_valence_top_of_the_other_spin_eV": 1.68}, "structure": {"cell": {"a": 12.336, "b": 23.038, "c": 7.667, "beta": 113.87}, "sites": [["Ba", "2a", -0.0013, 0, 0.0001], ["Ba", "2a", 0.1482, 0, 0.5806], ["Ba", "4b", 0.0461, 0.2517, 0.5362], ["V", "2a", 0.3501, 0, 0.2072], ["V", "2a", 0.6929, 0, 0.8264], ["V", "4b", 0.226, 0.1884, 0.2724], ["V", "4b", 0.2415, 0.3616, 0.3308], ["V", "4b", 0.3383, 0.1444, 0.7345], ["V", "4b", 0.3559, 0.3177, 0.7991], ["P", "4b", 0.1116, 0.1325, 0.854], ["P", "4b", 0.1183, 0.37, 0.8495], ["P", "4b", 0.4533, 0.128, 0.219], ["P", "4b", 0.472, 0.3683, 0.2219], ["O", "2a", 0.2401, 0, 0.2743], ["O", "2a", 0.2939, 0, 0.9782], ["O", "2a", 0.779, 0, 0.714], ["O", "2a", 0.7828, 0, 0.0473], ["O", "4b", 0.0007, 0.3373, 0.7607], ["O", "4b", 0.0094, 0.1785, 0.8023], ["O", "4b", 0.0212, 0.0732, 0.2969], ["O", "4b", 0.0672, 0.1798, 0.2688], ["O", "4b", 0.0655, 0.0731, 0.7813], ["O", "4b", 0.0829, 0.3507, 0.321], ["O", "4b", 0.1032, 0.4324, 0.7716], ["O", "4b", 0.1702, 0.3724, 0.0657], ["O", "4b", 0.1775, 0.1313, 0.0736], ["O", "4b", 0.1871, 0.1597, 0.757], ["O", "4b", 0.1987, 0.3351, 0.7782], ["O", "4b", 0.2104, 0.253, 0.1927], ["O", "4b", 0.2682, 0.4249, 0.4051], ["O", "4b", 0.2833, 0.194, 0.5181], ["O", "4b", 0.2941, 0.3165, 0.5463], ["O", "4b", 0.3164, 0.0819, 0.6386], ["O", "4b", 0.3619, 0.2528, 0.8708], ["O", "4b", 0.3859, 0.1719, 0.2903], ["O", "4b", 0.3878, 0.3425, 0.307], ["O", "4b", 0.4061, 0.373, -0.0004], ["O", "4b", 0.411, 0.1276, 0.0058], ["O", "4b", 0.442, 0.0664, 0.2912]], "relaxed_in": "r²SCAN+U (U = 1 eV on V)", "starting_structure": "a calculated one from the Materials Project"}, "ground_state": {"method": "r²SCAN+U", "program": "dft", "energy_above_hull_meV_per_atom": 12, "magnetic_order": "ferromagnetic", "kind_of_order_is_decided_in_this_method": false}, "notes_on_the_results": {"notes": ["Electrons, whose edge lies at the zone-boundary point k = (0.5, 0.5, 0): 1.30 mₑ along c, 200 normal to the bc plane and 6500 along b, with a harmonic mean of 3.88. Their density-of-states mass, that of one band with both spins which would hold as many carriers as all their valleys do, is 5.82 mₑ. Two bands of one spin meet at the edge, to within 5 meV. The other spin's edge lies about 0.07 eV higher.", "Holes, whose edge lies at the zone-boundary point k = (0.5, 0.5, −0.5): 1.76 mₑ at 7° from c, 7.40 at 7° from the normal to the bc plane and 5100 along b, with a harmonic mean of 4.27. Their density-of-states mass, that of one band with both spins which would hold as many carriers as all their valleys do, is 4.29 mₑ. Two bands of one spin meet at the edge, to within 5 meV. The other spin's edge lies about 1.68 eV lower.", "The gap of these bands, 0.40 eV, is well under HSE06's, 1.54, but HSE06 can overstate the gaps of such compounds, so either may be the nearer.", "The real crystal may be a metal, without these band edges.", "The remaining notes are on the crystal's structure and ground state.", "The magnetic order is undecided, since the lowest states are too close to rank with confidence."], "on_the_method": {"known_error": "We have no test on magnets or on bands as narrow as its electrons' and holes', whose masses depend strongly on the functional and the U, and whose real carriers often hop as small polarons."}}, "run_times": {"this_property": ["r²SCAN+U single point with band energies, 7 runs (70 atoms, 45 k-points, spin-polarised): from 2.2 min (bands at 22 k-points) to 25 min (bands at 160 k-points) on 16 vCPUs, summing to 74 min.", "BoltzTraP2, band interpolation and Boltzmann transport (70 atoms, 6 bands, 143 irreducible k-points): 3 s on 4 vCPUs (AMD EPYC).", "Together these used 20 vCPU-hours."]}}